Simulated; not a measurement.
{"formula": "Sc3NiAl2", "space_group": "P4/mmm", "property": "orbital make-up of the electronic states", "method": {"name": "r²SCAN, with Löwdin's projections of the states", "program": "our DFT code", "known_error": "In our tests on 61 crystals, our DFT code and VASP agreed within 0.05 eV on a centre and 1 point on a share nine times in ten, but another choice of orbitals often changes a share by 10 to 60% of itself, and typically moves a centre by 0.1 eV, or by 0.3 for an early metal's d and 0.7 for a metal's p."}, "notes": ["Our DFT code projects the states on free atoms' orbitals, made orthogonal by Löwdin's method, and our own script averages over energy, so counts and shares are approximate.", "A shell's centre is the mean energy of the middle 80% of its filled states, over all its element's atoms, and its marks are the means around their 10% and 90% points. Its count includes its share of the bonds, so a formally empty shell has one too.", "Energies are from the Fermi level, and states are counted down to −12 eV, or −17 for Sc 3d and Al 3p. A shell may have gaps between its marks, so its centre is a mean and needn't be a level. Weight in a distant band can pull a mark far out, and the centre too.", "Densities of states are of both spins, and are converged to about 5%, except beside narrow peaks and in dips. Those at the Fermi level are averaged over about 0.1 eV, so beside a steep edge they take in its tail.", "The rest of the states lies in shells that aren't named, such as most elements' outer s, or in no orbital, as between the atoms. Most metals' empty p shells aren't projected on, so their neighbours' counts and shares take in part of that weight.", "The d shell of Sc is wide enough to take in part of the neighbours' states, so its weight in the filled states and at the Fermi level can be too high."], "structure": {"cell": {"a": 3.258, "c": 10.201}, "sites": [["Sc", "1a", 0, 0, 0], ["Sc", "2g", 0, 0, 0.3541], ["Ni", "1d", 0.5, 0.5, 0.5], ["Al", "2h", 0.5, 0.5, 0.1763]], "relaxed_in": "r²SCAN", "starting_structure": "a calculated one from the Alexandria database"}, "values": {"filled_shells": {"Sc 3d": {"electrons_per_atom": 2.0, "centre_eV": -1.97, "lower_mark_eV": -4.4, "upper_mark_eV": -0.4}, "Ni 3d": {"electrons_per_atom": 8.8, "centre_eV": -2.14, "lower_mark_eV": -2.8, "upper_mark_eV": -1.2}, "Al 3p": {"electrons_per_atom": 2.5, "centre_eV": -2.61, "lower_mark_eV": -5.7, "upper_mark_eV": -0.8}}, "states_at_the_fermi_level_per_eV_per_atom": 0.43, "mean_states_per_eV_per_atom_in_ranges_from_the_fermi_level": {"−1.5 to 0 eV": 0.56, "−0.3 to 0 eV": 0.44, "0 to 0.3 eV": 0.51, "0 to 1.5 eV": 0.92}, "shares_at_the_fermi_level_percent": {"Sc 3d": 53, "Ni 3d": 19, "Al 3p": 16, "the rest": 11}, "states_at_the_fermi_level_per_eV_per_atom_of_its_element": {"Sc 3d": 0.46, "Ni 3d": 0.51, "Al 3p": 0.21}}, "ground_state": {"method": "r²SCAN", "program": "our DFT code", "energy_above_hull_meV_per_atom": 55, "magnetic_order": "none"}, "notes_on_the_results": {"notes": ["Within 1.5 eV of the Fermi level the density of states, per eV and atom and averaged over about 0.1 eV, is highest (1.26) at the upper end of that range. Within 1.5 eV of the Fermi level it is lowest (0.40) at −0.10 eV."]}, "run_times": {"this_property": ["Our DFT code, r²SCAN single point with density of states (6 atoms, 484 k-points, 2,800-point k-mesh for the density of states): 24 s on 4 vCPUs (AMD EPYC)."]}}